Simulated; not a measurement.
{"formula": "Mn2VO9", "space_group": "P2_1", "property": "refractive index and optical absorption", "method": {"name": "r²SCAN+U+rVV10 by independent particles, moved to HSE06's gap, without excitons, local fields, phonons or spin–orbit coupling", "program": "dft", "known_error": "We have no test on magnets, and in our tests on 54 other crystals with direct gaps over 1.2 eV, it missed the refractive index measured below the gap by 3% on average."}, "notes": ["The onsets share the error of HSE06's gap. In our tests on 44 magnetic insulators of 3d metals, HSE06 missed the measured gap, mostly an edge of absorption, by 0.7 eV on average, and was usually too wide.", "The remaining notes are on the crystal's structure and ground state.", "In our tests on oxides, the gap in r²SCAN with a U missed measured ones by 0.5 eV on average, and was about as often too wide as too narrow.", "r²SCAN+U+rVV10 can choose the wrong magnetic order, or give one to a crystal that really has none.", "With a U, an order of the d orbitals can distort a crystal far more than it really does."], "caution": "Some of these results are doubtful; see the notes after them.", "structure": {"cell": {"a": 5.194, "b": 8.886, "c": 7.492, "beta": 109.95}, "sites": [["Mn", "2a", 0.0064, 0, 0.4797], ["Mn", "2a", 0.2721, 0.1694, 0.0672], ["V", "2a", 0.3717, 0.5878, 0.2349], ["O", "2a", 0.0329, 0.6626, 0.6038], ["O", "2a", 0.0634, 0.6218, 0.0304], ["O", "2a", 0.1084, 0.3826, 0.6831], ["O", "2a", 0.1464, 0.4839, 0.3619], ["O", "2a", 0.3048, 0.3461, 0.0898], ["O", "2a", 0.3338, 0.9666, 0.5862], ["O", "2a", 0.4022, 0.1071, 0.9018], ["O", "2a", 0.4026, 0.0767, 0.2533], ["O", "2a", 0.4153, 0.7387, 0.3489]], "relaxed_in": "r²SCAN+U+rVV10 (U = 1.7 eV on Mn and 1 eV on V)", "starting_structure": "a guess, made by putting other elements into another crystal's structure, and relaxing or resizing it with learned potentials"}, "values": {"refractive_index_at_long_wavelengths": 2.46, "electronic_permittivity": 6.06, "refractive_index_at_589_nm": 3.04, "refractive_index_at_589_nm_by_polarisation": {"along b": 2.78, "at 4° from a": 3.06, "nearly perpendicular to the ab plane": 3.28}, "birefringence_at_long_wavelengths": 0.12, "birefringence_at_589_nm": 0.499, "abbe_number": null, "onset_of_direct_absorption_at_1_per_μm_eV": 2.12, "onset_above_band_gap_eV": 0.16, "onset_of_direct_absorption_at_10_per_μm_eV": 2.25, "direct_absorption_at_589_nm_per_μm": 0.55, "efficiency_of_an_ideal_solar_cell_0.5_μm_thick_by_direct_absorption_percent": 17.3}, "ground_state": {"method": "r²SCAN+U+rVV10", "program": "dft", "energy_above_hull_meV_per_atom": 409, "magnetic_order": "antiferromagnetic"}, "notes_on_the_results": {"notes": ["Every transition is moved up by 1.19 eV, which makes the least direct gap 2.10 eV, as in HSE06. The band gap in HSE06 is 1.96 eV, and without phonons nothing is absorbed between the two.", "The transition across r²SCAN+U+rVV10's least direct gap is weak: its Kane energy 2|p|²/m is 0.02 eV, as a mean over polarisations. That is summed over the 2 transitions within about 0.03 eV of the lowest. The first transition at that point whose mean Kane energy is 1 eV or more lies 2.81 eV higher.", "Some polarisation reaches 1 per μm at 2.10 eV, and at 2.19 eV all of them do, a spread of 0.08 eV. The first polarisation lies nearly perpendicular to the ab plane and the last at 9° from a, 87° apart.", "Up to 9 eV, the mean ε₂, smoothed by 0.1 eV, has peaks of 4.6 at 2.4 eV, 6.8 at 3.6 eV, 6.9 at 5.0 eV and 4.8 at 7.3 eV.", "Light of 589 nm lies above the direct gap, so the index there is the real part of a complex one, which we haven't tested and which can change fast with the wavelength. The mean index doesn't rise from 656 nm to 486, where it is 2.78 and 2.35, so it has no Abbe number.", "Sunlight (AM1.5G) offers 15.4 mA/cm² above the band gap of 1.96 eV, of which a film 500 nm thick on a mirror, with no reflection at its front, absorbs 11.4 by direct transitions. With only the radiative loss of a perfect absorber with that gap, a film's efficiency would be 17.3%. That is as uncertain as the absorption near the edge.", "The shift exceeds the gap that it corrects, so the strength of the absorption near the edge is uncertain. Where that absorption is strong, the index is uncertain too, even at long wavelengths. In a magnet one shift for all transitions is crude, and those within an ion's own shell, which colour many such crystals, are missing. Local fields would lower the index and the absorption most for light polarised perpendicular to its layers. In our tests on four layered semiconductors, that index less the one within the layers was 0.2 to 0.6 too high, so a large birefringence may be half the real one, and a small one many times too small or of the wrong sign.", "The remaining notes are on the crystal's structure and ground state.", "The crystal's relaxation began in space group Cmc2_1 with 24 atoms in the primitive cell, and didn't keep that symmetry."]}, "run_times": {"this_property": ["HSE06 single point with band energies (48 atoms, 12 k-points, bands at 7 k-points, spin-polarised): 97 s on 32 vCPUs (AMD EPYC).", "r²SCAN+U+rVV10 single point with independent-particle optics (48 atoms, 60 k-points, 394 bands, k·p interpolation between the k-points, spin-polarised): 5.5 min on 16 vCPUs (AMD EPYC).", "r²SCAN+U+rVV10 single point with independent-particle optics (48 atoms, 60 k-points, 1 k-point for the optics, 121 empty bands, spin-polarised): 4.2 min on 16 vCPUs (AMD EPYC).", "Together these used 3.4 vCPU-hours."]}}